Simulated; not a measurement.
{"formula": "MoCoP2", "space_group": "Pnma", "property": "plasma frequency and Fermi velocity", "method": {"name": "r²SCAN", "program": "The DFT code and BoltzTraP2 26.3.1", "known_error": "In our tests on 28 metals, its plasma frequencies missed the measured ones by 13% in the median and were mostly too high, most of all in the magnets Fe and FeSn, at 1.7 and 2.6 times the measured."}, "notes": ["BoltzTraP2 interpolated the bands from 1204 irreducible k-points. The sums over the Fermi surface are at 300 K, without spin–orbit coupling. The plasma frequency is Drude's, unscreened. All electrons are taken to have one mean free path λ, which isn't calculated. Correlations that make electrons heavier are left out.", "The remaining notes are on the crystal's structure and ground state.", "r²SCAN puts the magnetic metals Cr, Fe and Co too low in energy beside many of their compounds, so one that has been made can seem unstable, most of all where that element is among its competing phases."], "caution": "The crystal's structure or ground state is in some doubt; see the notes after the results.", "values": {"plasma_frequency_eV": 2.8, "rms_fermi_velocity_1e5_m_per_s": 3.9, "resistivity_times_mean_free_path_1e-16_ohm_m2": 26.9, "lowest_plasma_frequency_eV": 2.3, "highest_plasma_frequency_eV": 3.47, "resistivity_times_mean_free_path_along_best_axis_1e-16_ohm_m2": 18.8, "resistivity_times_mean_free_path_along_worst_axis_1e-16_ohm_m2": 39.5}, "structure": {"cell": {"a": 5.281, "b": 3.244, "c": 11.871}, "sites": [["Mo", "4c", 0.0095, 0.25, 0.169], ["Co", "4c", 0.0065, 0.25, 0.4126], ["P", "4c", 0.1398, 0.25, 0.6899], ["P", "4c", 0.2002, 0.25, 0.9636]], "relaxed_in": "r²SCAN", "starting_structure": "a calculated one from the Alexandria database"}, "ground_state": {"method": "r²SCAN", "program": "dft", "energy_above_hull_meV_per_atom": 32, "magnetic_order": "none"}, "notes_on_the_results": {"notes": ["The plasma frequency is 3.47 eV along b, 2.47 along a and 2.30 along c, with a root mean square of 2.80. On their own k-mesh, these sums have 0.25 states per eV and atom at the Fermi level.", "The resistivity times λ is 18.8 × 10⁻¹⁶ Ω m² along b, 30.5 along a and 39.5 along c, with a harmonic mean of 26.9.", "The remaining notes are on the crystal's structure and ground state.", "The crystal lies 32 meV per atom above another structure of this formula, one from the Materials Project in space group P6_3/mmc."]}, "run_times": {"this_property": ["r²SCAN single point with band energies, 8 runs (16 atoms, 240 k-points): from 15 s (bands at 602 k-points) to 54 s (bands at 320 k-points) on 16 vCPUs, summing to 4.5 min.", "BoltzTraP2, band interpolation and Boltzmann transport, 4 runs (16 atoms): from 4 s (7 bands, 78 irreducible k-points) to 13 s (7 bands, 1,204 irreducible k-points) on 4 vCPUs (AMD EPYC), summing to 28 s.", "Together these used 74 vCPU-minutes."]}}